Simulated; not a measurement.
{"formula": "BiPtScO6", "space_group": "P4_2nm", "property": "band gap", "method": {"name": "HSE06, without phonons or spin–orbit coupling, but for the values that name the coupling", "program": "dft", "known_error": "We have no test on such crystals, and in our tests on nine compounds of Pd, Pt or Ir without moments, none an oxide, fluoride or chloride, HSE06 missed the measured gap by 0.3 eV on average, either way."}, "notes": ["The change that spin–orbit coupling makes to the gap is from HSE06 made self-consistent with it."], "structure": {"cell": {"a": 4.766, "c": 9.703}, "sites": [["Bi", "2a", 0, 0, 0], ["Pt", "2a", 0, 0, 0.3345], ["Sc", "2a", 0, 0, 0.6681], ["O", "4c", 0.1857, 0.1857, 0.4975], ["O", "4c", 0.1891, 0.1891, 0.1771], ["O", "4c", 0.2025, 0.2025, 0.8318]], "relaxed_in": "r²SCAN", "starting_structure": "a calculated one from the Alexandria database"}, "values": {"band_gap_eV": 1.42, "gap_type": "direct", "valence_top_at": "A", "conduction_bottom_at": "A", "least_direct_gap_eV": 1.42, "band_gap_with_spin_orbit_eV": 1.5, "least_direct_gap_with_spin_orbit_eV": 1.5}, "ground_state": {"method": "r²SCAN", "program": "dft", "energy_above_hull_meV_per_atom": 65, "band_gap_eV": 0.33, "band_gap_with_spin_orbit_eV": 0.41, "magnetic_order": "none"}, "notes_on_the_results": {"notes": ["The coupling changes the ground state's gap by at most a third, and on average narrows its direct gaps by under a third of the least one, so the bands are taken not to be inverted by it."]}, "run_times": {"this_property": ["HSE06 single point (18 atoms, 64 k-points): 31 s on 16 vCPUs (AMD EPYC).", "HSE06+SOC single point with band energies (18 atoms, 64 k-points, bands at 2 k-points): 3.6 min on 32 vCPUs (AMD EPYC).", "Together these used 2.1 vCPU-hours."]}}